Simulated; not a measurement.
{"formula": "Sr2PtIrN2", "space_group": "Pmmm", "property": "Mössbauer parameters", "of": {"nucleus": "193Ir"}, "method": {"name": "r²SCAN", "program": "dft", "known_error": "These runs use's own PAW data, which differ from the ground state's."}, "notes": ["Spin–orbit coupling is left out, which can move the gradients at and beside Pt and Ir. In our tests it moved some heavy elements' by next to nothing, and Bi's in Bi₂Se₃ by over half."], "values": {"sites": {"Ir": {"isomer_shift_mm_per_s": 1.84, "quadrupole_splitting_mm_per_s": -8.71, "Vzz_1e21_V_per_m2": -56.4, "asymmetry": 0.1, "Vzz_axis": "along a (towards a neighbouring N)"}}}, "structure": {"cell": {"a": 3.757, "b": 3.818, "c": 7.815}, "sites": [["Sr", "2q", 0, 0, 0.2522], ["Pt", "1f", 0.5, 0.5, 0], ["Ir", "1h", 0.5, 0.5, 0.5], ["N", "1b", 0.5, 0, 0], ["N", "1g", 0, 0.5, 0.5]], "relaxed_in": "r²SCAN", "starting_structure": "a calculated one from the Open Quantum Materials Database"}, "ground_state": {"method": "r²SCAN", "program": "dft", "energy_above_hull_meV_per_atom": 0, "magnetic_order": "none"}, "notes_on_the_results": {"notes": ["The parameters are for atoms at rest. Velocities are for the γ ray of 73 keV. The splitting has the sign of eQVzz, for the ground level's tabulated quadrupole moment Q of +751 mb (Stone, IAEA, INDC(NDS)-0833, 2021).", "By Löwdin's projections in the DFT code, Ir's d orbitals hold 7.77 electrons, and dxy + dx²−y² − (dxz + dyz)/2 − dz² is +1.01, with z along the axis of Vzz. These counts move charge from anions to cations, so they compare only between sites with like neighbours, and to about 0.03 electron. A positive imbalance makes Vzz more positive, but uneven p orbitals, which aren't counted, often outweigh it.", "The isomer shift is against Ir metal, from the density at the nucleus by a straight line that is fitted to the measured shifts of 7 sites. So few sites make the known error itself unsure, and five of them are complex ions, which we calculated in salts of our own choice."]}, "run_times": {"this_property": ["r²SCAN single point with electric field gradients (6 atoms, 3,564 k-points): 98 s on 4 vCPUs (Intel Xeon).", "r²SCAN single point with electric field gradients on a coarser k-mesh as a check (6 atoms, 1,690 k-points): 24 s on 4 vCPUs (Intel Xeon).", "r²SCAN single point (6 atoms, 800 k-points): 19 s on 4 vCPUs (AMD EPYC).", "Together these used 9.4 vCPU-minutes."]}}